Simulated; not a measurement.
{"formula": "Na2CeSb2S6", "space_group": "C2/m", "property": "point defect", "of": {"defect": "Ce vacancy"}, "method": {"name": "HSE06 supercell at one k-point, with the atoms held where r²SCAN+rVV10 left them after a search in PBEsol, and corrected for its size", "program": "VASP 6.6.1, with our DFT code for the band gap and the permittivities, and pydefect 0.10.1 for the correction"}, "notes": ["Charges from +2 to −4 were calculated, in a supercell of 55 atoms whose images lie 11.4 Å apart. There, at one mean-value k-point, away from Γ, VASP relaxed 42 defect structures with PBEsol, and then, with r²SCAN+rVV10, the best at each charge that the defect held. A relaxation stops, often at its first step in the second functional, once it is predicted to gain under 4 meV more in the first or 8 meV in the second, and that gain is counted. One that runs out of steps may have up to 50 meV left. The size correction (after Kumagai and Oba) uses a static permittivity of 8 to 81 by axis.", "Only the nearest neighbours are listed, so longer bonds may be left out.", "The remaining notes are on the crystal's structure and ground state.", "r²SCAN leaves the 4f electron of trivalent Ce at the Fermi level, which can make an insulator a metal. A partly filled 4f shell has several states in r²SCAN, and a calculation can end in one that is up to 0.1 eV per atom above the lowest.", "Without spin–orbit coupling, a narrow gap in r²SCAN+rVV10 of a compound of Sb, Te, Hg or Tl can be too wide as well as too narrow."], "caution": "Some of these results are doubtful; see the notes after them.", "structure": {"cell": {"a": 6.912, "b": 11.99, "c": 6.978, "beta": 109.97}, "sites": [["Na", "4g", 0, 0.1684, 0], ["Ce", "2c", 0, 0, 0.5], ["Sb", "4h", 0, 0.3308, 0.5], ["S", "4i", 0.2452, 0, 0.2719], ["S", "8j", 0.2408, 0.17, 0.7259]], "relaxed_in": "r²SCAN+rVV10", "starting_structure": "a calculated one from the Alexandria database"}, "values": {"host_band_gap_eV": 1.47, "stable_charges": null, "transition_levels": [{"charges": "+2/+1", "above_valence_band_eV": null, "below_conduction_band_eV": null}, {"charges": "+1/0", "above_valence_band_eV": null, "below_conduction_band_eV": null}, {"charges": "0/-4", "above_valence_band_eV": null, "below_conduction_band_eV": null}]}, "ground_state": {"method": "r²SCAN+rVV10", "program": "our DFT code", "energy_above_hull_meV_per_atom": 65, "magnetic_order": "none"}, "notes_on_the_results": {"notes": ["VASP then ran HSE06 on six of the defect's structures and on the perfect cell, with the atoms held. Those are the states that were stable in r²SCAN or might become so, and the hybrid hasn't tested any other charge. The valence-band top is the perfect cell's highest level, moved by r²SCAN's step from its k-point to the true top, and the gap of 1.5 eV is HSE06's by our DFT code. These values leave out spin–orbit coupling, which narrows the ground state's gap by 0.10 eV.", "A carrier is widely spread in the hybrid. In so small a cell its exchange with itself and the size correction then make its level too deep, so that isn't settled.", "As the Fermi level rises through the gap, the defect's charge seems to go from +2 to +1, then 0, then −4. (+2/+1) isn't settled, and came out 0.35 eV above the valence-band top and 1.12 eV below the conduction-band bottom. (+1/0) isn't settled, and came out 0.36 eV above the valence-band top and 1.11 eV below the conduction-band bottom. (0/−4) isn't settled: at a charge of −3, the search for a trapped hole found only one that has at most a quarter of its orbital on any one atom, and whose depth this method can't give. Such a carrier can still be a small polaron that one atom shares with its neighbours. By r²SCAN or r²SCAN+rVV10, with the self-interaction taken out, most that we examined had over two thirds of their orbital on seven atoms. Whatever that state's energy, the charges −2 and −4 cross 0.56 eV above the valence-band top and 0.91 eV below the conduction-band bottom. The charge of 0 may not be stable at all, since the state at a charge of −3 may lie lower.", "Counting from the valence-band top, the study from r²SCAN+rVV10's energies, in the same gap, has (+2/+1) at 0.29 eV; (+1/0) at 0.37 eV; (0/−4) unsettled at 0.58 eV. Not all of that study's levels are settled.", "At a charge of −4, its 6 nearest S (at first 2.69 to 2.76 Å away) move about 0.05 Å outwards. At a charge of 0, one S atom nearby moves 2.4 Å, into the empty site, and then has 2 S at 2.07 Å. At a charge of +1, with one unpaired electron and 51% of the atoms' spin on four S, one S atom nearby moves 2.6 Å, into the empty site, and then has 2 S at 2.03 Å. At a charge of +2, one S atom nearby moves 2.8 Å, into the empty site, and then has 2 S at 2.02 Å.", "At a charge of +2 a carrier has a wide orbital, which in so small a cell gains up to 0.10 eV too much by exchange with itself, so it may be bound that much less.", "At a charge of 0, −1 and −2 at least one starting structure didn't settle, or rearranged the whole cell, and is left out. At a charge of −2 or above, the vacancy's holes can bond the anions around it in many ways. So further starting structures brought those anions together, or moved one towards the empty site. The most promising new structures, if any, were also relaxed in r²SCAN+rVV10, and count where it finds them clearly lower. A still lower one isn't ruled out. Much of the conduction-band bottom lies on Ce, whose 4f levels r²SCAN+rVV10 misplaces, so the defect's levels are less sure than usual.", "These further numbers aren't settled. By HSE06's own states, at +2, +1, 0, −1, −2 and −4, (0/−4) lies 0.73 eV above the valence-band top.", "The remaining notes are on the crystal's structure and ground state.", "Its Ce comes out tetravalent, with no moment, which is doubtful in a compound without N, O, F or Cl: in our tests Ce was trivalent in all 30 such compounds that had a gap and a measured structure, though most of their formulas ask for that. So the real crystal, if it exists, may have moments on Ce, and then a narrower gap or none, whatever the method's usual error."], "on_the_method": {"known_error": "This sort of defect wasn't checked systematically, but donors' levels deeper than 0.1 eV were 0.3 eV from measured ones on average, and anion vacancies' 0.5 eV."}}, "run_times": {"this_property": ["Our DFT code, r²SCAN single point, 2 runs (11 atoms): 11 s (36 k-points) and 69 s (160 k-points) on 4 vCPUs (Intel Xeon).", "Our DFT code, r²SCAN single point with band energies (11 atoms, 100 k-points, bands at 150 k-points): 18 s on 16 vCPUs (Intel Xeon).", "Our DFT code, r²SCAN single point with band energies, 2 runs (11 atoms): 17 s (80 k-points, bands at 4 k-points) and 19 s (100 k-points, bands at 20 k-points) on 4 vCPUs (Intel Xeon).", "Our DFT code, HSE06 single point (11 atoms, 4×4×4 k-mesh): 2.4 min on 16 vCPUs (Intel Xeon).", "Our DFT code, r²SCAN DFPT Γ-point phonons, permittivity and Born charges with their ground state (11 atoms, 160 k-points, 640-point k-mesh for the field's response in a reduced basis, 1,920-point k-mesh for the sum of the electric susceptibility): 36 min on 16 vCPUs (Intel Xeon).", "pydefect, finite-size charge corrections, 45 runs: 2 to 7 s each on 4 vCPUs, summing to 2.2 min.", "Its runs, timed or not, include those on the perfect crystal, and the semilocal search for the defect's structures."]}}